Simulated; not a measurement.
{"formula": "Ni3AlGe", "space_group": "P-1", "property": "electric field gradients and quadrupole couplings", "method": {"name": "r²SCAN", "program": "our DFT code", "known_error": "In our tests on 74 crystals, 83 quadrupole couplings of various elements lay typically 10% from the measured ones, and within 25% four times in five, though small ones can be far off."}, "notes": ["The gradients are for atoms at rest. Vzz is the tensor's principal value of largest size. A coupling is the size of eQVzz/h, for the isotope's tabulated quadrupole moment Q (Stone, IAEA, INDC(NDS)-0833, 2021). A site's number counts its element's sites in the structure's order."], "caution": "Some of these results are doubtful; see the notes after them.", "values": {"sites": {"Ni1": {"Vzz_1e21_V_per_m2": -4.44, "asymmetry": 0.43, "isotope": "61Ni", "quadrupole_coupling_size_MHz": 17.4, "highest_NQR_line_MHz": 8.96}, "Ni2": {"Vzz_1e21_V_per_m2": -3.57, "asymmetry": 0.71, "isotope": "61Ni", "quadrupole_coupling_size_MHz": 14.0, "highest_NQR_line_MHz": 7.56}, "Ni3": {"Vzz_1e21_V_per_m2": 4.16, "asymmetry": 0.93, "isotope": "61Ni", "quadrupole_coupling_size_MHz": 16.3, "highest_NQR_line_MHz": 9.25}, "Al": {"Vzz_1e21_V_per_m2": 1.48, "asymmetry": 0.07, "Vzz_axis": "along its bonds to Ge and Ni", "isotope": "27Al", "quadrupole_coupling_size_MHz": 5.26, "highest_NQR_line_MHz": 1.58}, "Ge": {"Vzz_1e21_V_per_m2": -4.23, "asymmetry": 0.95, "isotope": "73Ge", "quadrupole_coupling_size_MHz": 20.1, "highest_NQR_line_MHz": 3.09}}}, "structure": {"cell": {"a": 4.65, "b": 4.679, "c": 6.465, "alpha": 72.58, "beta": 71.58, "gamma": 62.83}, "sites": [["Ni", "2i", 0.0362, 0.2521, 0.4513], ["Ni", "2i", 0.2368, 0.2199, 0.0384], ["Ni", "2i", 0.3449, 0.7541, 0.7681], ["Al", "2i", 0.4686, 0.2298, 0.6331], ["Ge", "2i", 0.1529, 0.7024, 0.1647]], "relaxed_in": "r²SCAN", "starting_structure": "a calculated one from the Alexandria database"}, "ground_state": {"method": "r²SCAN", "program": "our DFT code", "energy_above_hull_meV_per_atom": 83, "magnetic_order": "none"}, "notes_on_the_results": {"notes": ["By Löwdin's projections, Al's p orbital along the axis of Vzz holds 0.76 electrons, and the two across it 0.87 each on average. These counts move charge from anions to cations, so they compare only between sites with like neighbours, and to about 0.03 electron. In our tests an imbalance of under 0.2 electron followed the gradient poorly.", "The gradient at Ni1, Ni2 and Ni3 is less sure than the known error says. In our repeats of gradients over 0.3 × 10²¹ V/m² that passed our other checks, our DFT code's and VASP's sizes differed by over a quarter at 17 of 48 sites of Ni and 12 of 44 of Ir, against 4% of all others.", "At Ni1, Ni2, Ni3 and Ge, a coarser mesh of k-points may change the gradient by up to a quarter, or by 0.04 × 10²¹ V/m² where it is small.", "Where the asymmetry is near 1, Vzz's sign and axis say little."]}, "run_times": {"this_property": ["Our DFT code, r²SCAN single point with electric field gradients, 2 runs (10 atoms): 55 s (1,764 k-points) and 2.7 min (3,564 k-points) on 16 vCPUs (Intel Xeon).", "Our DFT code, r²SCAN single point (10 atoms, 770 k-points): 48 s on 16 vCPUs (Intel Xeon).", "Together these used 71 vCPU-minutes."]}}